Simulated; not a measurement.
{"formula": "Cs2SnSeS2", "space_group": "C2/m", "property": "Bader charges", "method": {"name": "r²SCAN+rVV10, with Bader's analysis of the density", "program": "our DFT code", "known_error": "In our tests on over 100 crystals, our DFT code's and VASP's mean charges of an element differed by 0.01 e in the median, and by about 0.3 e at most, in perchlorates, where our DFT code's match a calculation with all the electrons."}, "notes": ["Sites are numbered by element in the order of the structure's list, and are given only where an element's atoms differ by 0.05 e or more.", "A Bader charge is not an oxidation state: in a salt it's usually smaller, and in an alloy it also counts how the atoms share the space.", "Our own script averages the atoms' charges, and gives any maximum of the density on a bond between two like atoms of a non-metal or metalloid to those atoms.", "The values leave out spin–orbit coupling.", "The remaining notes are on the crystal's structure and ground state.", "The gap in r²SCAN+rVV10 is typically 20 to 30% too narrow, by our tests."], "structure": {"cell": {"a": 14.283, "b": 7.308, "c": 10.317, "beta": 125.07}, "sites": [["Cs", "4i", 0.0768, 0, 0.3593], ["Cs", "4i", 0.2932, 0, 0.1697], ["Sn", "4i", 0.38, 0, 0.8115], ["Se", "4i", 0.3914, 0, 0.582], ["S", "4g", 0, 0.2516, 0], ["S", "4i", 0.201, 0, 0.7705]], "relaxed_in": "r²SCAN+rVV10", "starting_structure": "a calculated one from the Open Quantum Materials Database"}, "values": {"mean_charges_e": {"Cs": 0.82, "Sn": 1.46, "Se": -0.97, "S": -1.06}, "charges_of_unlike_sites_e": {"S1": -1.02, "S2": -1.1}, "mean_basin_volumes_Å3": {"Cs": 40.0, "Sn": 19.8, "Se": 44.9, "S": 37.6}}, "ground_state": {"method": "r²SCAN+rVV10", "program": "our DFT code", "energy_above_hull_meV_per_atom": 0, "magnetic_order": "none"}, "notes_on_the_results": {"notes": ["The remaining notes are on the crystal's structure and ground state.", "The crystal's relaxation began in space group P-1 with 12 atoms in the primitive cell, and ended within 0.03 Å of the higher symmetry of space group C2/m."]}, "run_times": {"this_property": ["Our DFT code, r²SCAN+rVV10 single point with Bader charges (12 atoms, 100 k-points): 38 s on 16 vCPUs (Intel Xeon)."]}}